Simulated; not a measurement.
{"formula": "YWO4Br", "space_group": "C2/m", "property": "refractive index and optical absorption", "method": {"name": "r²SCAN by independent particles, moved to HSE06's gap, without excitons, local fields, phonons or spin–orbit coupling", "program": "dft", "known_error": "In our tests on 54 crystals with direct gaps over 1.2 eV, it missed the refractive index measured below the gap by 3% on average, while Abbe numbers were about a quarter too high, and absorption near the edge was often only half the measured."}, "notes": ["If p, d or f levels of W form a band edge, spin–orbit coupling mixes them, which can brighten a weak or forbidden transition, though not one that parity forbids, and can shrink the spread between polarisations.", "The onsets share the error of HSE06's gap. In our tests on 25 oxides of early transition metals to which it gave 2 to 4 eV, HSE06 missed the measured gap, mostly an edge of absorption, by 0.4 eV on average, and was usually too wide.", "Coordinates of k are in the reciprocal axes of the conventional cell.", "The remaining notes are on the crystal's structure and ground state.", "The gap in r²SCAN is typically 20 to 30% too narrow, by our tests."], "caution": "Some of these results are doubtful; see the notes after them.", "structure": {"cell": {"a": 10.499, "b": 7.225, "c": 6.916, "beta": 107.21}, "sites": [["Y", "4i", 0.2311, 0, 0.1217], ["W", "4i", 0.3654, 0, 0.7358], ["O", "4i", 0.3019, 0, 0.4702], ["O", "4i", 0.4584, 0, 0.1933], ["O", "8j", 0.1973, 0.3092, 0.1532], ["Br", "4i", 0.0119, 0, 0.7545]], "relaxed_in": "r²SCAN", "starting_structure": "a calculated one from the Materials Cloud three-dimensional crystals database, as copied in the data set Massive Atomic Diversity"}, "values": {"refractive_index_at_long_wavelengths": 1.95, "electronic_permittivity": 3.79, "refractive_index_at_589_nm": 1.99, "refractive_index_at_589_nm_by_polarisation": {"along b": 1.91, "at 3° from c": 2.02, "nearly perpendicular to the bc plane": 2.04}, "birefringence_at_long_wavelengths": 0.122, "birefringence_at_589_nm": 0.135, "abbe_number": 31, "onset_of_direct_absorption_at_1_per_μm_eV": 4.25, "onset_above_band_gap_eV": 0.9, "onset_of_direct_absorption_at_10_per_μm_eV": 5.28, "direct_absorption_at_589_nm_per_μm": 0, "efficiency_of_an_ideal_solar_cell_0.5_μm_thick_by_direct_absorption_percent": 0.1}, "ground_state": {"method": "r²SCAN", "program": "dft", "energy_above_hull_meV_per_atom": 5, "magnetic_order": "none"}, "notes_on_the_results": {"notes": ["Every transition is moved up by 0.78 eV, which makes the least direct gap 3.73 eV, as in HSE06. The band gap in HSE06 is 3.34 eV, and without phonons nothing is absorbed between the two.", "The transition across r²SCAN's least direct gap, at a point near k = (0.06, 0, 0.06), is forbidden or nearly so: its Kane energy 2|p|²/m is under 0.01 eV. The first transition at that point whose mean Kane energy is 1 eV or more lies 2.08 eV higher.", "Direct absorption that is under 1 per μm, but can still matter in a thick piece, begins at the least direct gap of 3.73 eV.", "Some polarisation reaches 1 per μm at 4.04 eV, and at 4.34 eV all of them do, a spread of 0.31 eV. The first polarisation lies at 47° from c and the last at 24° from c, 71° apart.", "Up to 11 eV, the mean ε₂, smoothed by 0.1 eV, has peaks of 1.4 at 5.5 eV, 5.4 at 6.8 eV, 5.0 at 8.1 eV and 4.5 at 10.5 eV.", "Spin–orbit coupling, which is left out, narrows the least direct gap by 0.06 eV, and may move the onsets by as much.", "The remaining notes are on the crystal's structure and ground state.", "The crystal lies 5 meV per atom above another structure of this formula, one from the Materials Project in space group P-1."]}, "run_times": {"this_property": ["HSE06 single point with band energies (14 atoms, 48 k-points, bands at 4 k-points): 17 s on 16 vCPUs (AMD EPYC).", "r²SCAN single point with independent-particle optics (14 atoms, 72 k-points, 126 bands, k·p interpolation between the k-points): 63 s on 4 vCPUs (AMD EPYC).", "r²SCAN single point with independent-particle optics (14 atoms, 72 k-points, 1 k-point for the optics, 45 empty bands): 20 s on 4 vCPUs (AMD EPYC).", "Together these used 10 vCPU-minutes."]}}